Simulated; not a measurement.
{"formula": "Ca4Bi2O9", "space_group": "P-3c1", "property": "quasiparticle band gap", "method": {"name": "G₀W₀ from r²SCAN, without phonons or spin–orbit coupling, but for the values that name the coupling", "program": "dft", "known_error": "In our tests on nine simple compounds of Tl, Pb or Bi, G₀W₀ from r²SCAN was 0.3 eV too wide on average with spin–orbit coupling."}, "notes": ["For the gap with spin–orbit coupling, each band edge is moved as the coupling moves it in r²SCAN.", "Excitons absorb light below this gap: by some tens of meV in a covalent semiconductor, by up to several tenths of an eV in an oxide, and by 1 to 4 eV where molecular ions or separate groups, such as NO₂⁻ or VO₄³⁻, hold them.", "The DFT code gives the quasiparticle levels, and our own scripts extrapolate them in plane waves and k-points and interpolate them onto a denser mesh of k-points."], "structure": {"cell": {"a": 5.753, "c": 15.122}, "sites": [["Ca", "4d", "1/3", "2/3", 0.0227], ["Ca", "4d", "1/3", "2/3", 0.3075], ["Bi", "4c", 0, 0, 0.1451], ["O", "6f", 0.2689, 0, 0.25], ["O", "12g", 0.0387, 0.3432, 0.9125]], "relaxed_in": "r²SCAN", "starting_structure": "a calculated one from the Alexandria database"}, "values": {"band_gap_eV": 3.59, "gap_type": "indirect", "valence_top_at": "M", "conduction_bottom_at": "Γ", "least_direct_gap_eV": 3.66, "least_direct_gap_at": "Γ", "numerical_error_eV": 0.06, "quasiparticle_weight_at_valence_top": 0.73, "quasiparticle_weight_at_conduction_bottom": 0.79, "gap_between_the_same_states_in_r²SCAN_eV": 2.09, "gap_between_the_same_states_with_bare_exchange_eV": 10.7, "band_gap_with_spin_orbit_eV": 3.62, "least_direct_gap_with_spin_orbit_eV": 3.69}, "ground_state": {"method": "r²SCAN", "program": "dft", "energy_above_hull_meV_per_atom": 7, "band_gap_eV": 2.09, "band_gap_with_spin_orbit_eV": 2.12, "magnetic_order": "none"}, "notes_on_the_results": {"notes": ["On 24 k-points, with the screening and the empty bands cut off at 100 eV, G₀W₀'s gap is an unconverged 3.43 eV. Extrapolating the mesh, from 9 and 24 points, changes that by 0.00 eV. Extrapolating the basis, by runs with harder PAW files and cutoffs of up to 260 eV on a coarser mesh, and by a remainder that is fitted to higher cutoffs in small cells, changes it by +0.16 eV. The numerical error is about ±0.06 eV, mostly from the basis.", "The remaining notes are on the crystal's structure and ground state.", "The crystal lies 7 meV per atom above another structure of this formula, one built by analogy with a form of Ca₄Nb₂O₉, in space group P2_1/c."]}, "run_times": {"this_property": ["G₀W₀@r²SCAN quasiparticle energies with their ground state, 2 runs (30 atoms): 12 s (9 k-points, 1,108 bands, 100 eV screening cutoff) and 53 s (4 k-points, 2,226 bands, 165 eV screening cutoff) on 16 vCPUs (AMD EPYC).", "G₀W₀@r²SCAN quasiparticle energies with their ground state, 2 runs (30 atoms): 35 s (24 k-points, 1,108 bands, 100 eV screening cutoff) and 66 s (4 k-points, 4,266 bands, 260 eV screening cutoff) on 60 vCPUs (AMD EPYC).", "G₀W₀@r²SCAN quasiparticle energies with their ground state, 2 runs (30 atoms, 4 k-points): 28 s (1,108 bands, 100 eV screening cutoff) and 57 s (1,199 bands, 105 eV screening cutoff) on 4 vCPUs (AMD EPYC).", "r²SCAN single point with band energies (30 atoms, 36 k-points, bands at 5 k-points): 11 s on 4 vCPUs (Intel Xeon 6975P-C).", "r²SCAN+SOC single point with band energies (30 atoms, 36 k-points, with a search for the band edges over many further k-points): 4 s on one H100 GPU.", "Together these used 2.1 vCPU-hours and 4 s of an H100."]}}